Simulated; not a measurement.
{"formula": "Fe5Zn4", "space_group": "I4/mmm", "property": "Bader charges", "method": {"name": "r²SCAN, with Bader's analysis of the density", "program": "our DFT code", "known_error": "In our tests on over 100 crystals, our DFT code's and VASP's mean charges of an element differed by 0.01 e in the median, and by about 0.3 e at most, in perchlorates, where our DFT code's match a calculation with all the electrons."}, "notes": ["A Bader charge is not an oxidation state: in a salt it's usually smaller, and in an alloy it also counts how the atoms share the space.", "Our own script averages the atoms' charges, and gives any maximum of the density on a bond between two like atoms of a non-metal or metalloid to those atoms.", "Electrons between the atoms, as in an electride, count as an atom's unless the density has a maximum there.", "The remaining notes are on the crystal's structure and ground state.", "r²SCAN puts the magnetic metals Cr, Fe and Co too low in energy beside many of their compounds, so one that has been made can seem unstable, most of all where that element is among its competing phases.", "r²SCAN can give a metal moments that are too large, or that the real one lacks, and can choose the wrong order."], "structure": {"cell": {"a": 7.882, "c": 3.624}, "sites": [["Fe", "2a", 0, 0, 0], ["Fe", "8h", 0.3343, 0.3343, 0], ["Zn", "8i", 0.328, 0, 0]], "relaxed_in": "r²SCAN", "starting_structure": "a calculated one from the Alexandria database"}, "values": {"mean_charges_e": {"Fe": 0.06, "Zn": -0.08}, "mean_basin_volumes_Å3": {"Fe": 12.3, "Zn": 12.8}}, "ground_state": {"method": "r²SCAN", "program": "our DFT code", "energy_above_hull_meV_per_atom": 34, "magnetic_order": "ferromagnetic"}, "run_times": {"this_property": ["Our DFT code, r²SCAN single point with Bader charges (9 atoms, 1,029 k-points, spin-polarised): 34 s on 16 vCPUs (AMD EPYC)."]}}